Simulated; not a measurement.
{"formula": "Mg7Zr2", "space_group": "P-31m", "property": "Bader charges", "method": {"name": "r²SCAN, with Bader's analysis of the density", "program": "our DFT code", "known_error": "In our tests on over 100 crystals, our DFT code's and VASP's mean charges of an element differed by 0.01 e in the median, and by about 0.3 e at most, in perchlorates, where our DFT code's match a calculation with all the electrons."}, "notes": ["Sites are numbered by element in the order of the structure's list, and are given only where an element's atoms differ by 0.05 e or more.", "A Bader charge is not an oxidation state: in a salt it's usually smaller, and in an alloy it also counts how the atoms share the space.", "Our own script averages the atoms' charges, and gives any maximum of the density on a bond between two like atoms of a non-metal or metalloid to those atoms.", "Electrons between the atoms, as in an electride, count as an atom's unless the density has a maximum there.", "The remaining notes are on the crystal's structure and ground state.", "r²SCAN can give a metal moments that are too large, or that the real one lacks, and can choose the wrong order."], "values": {"mean_charges_e": {"Mg": 0.65, "Zr": -2.27}, "charges_of_unlike_sites_e": {"Mg1": 1.29, "Mg2": 0.54}, "mean_basin_volumes_Å3": {"Mg": 15.9, "Zr": 46.9}}, "structure": {"cell": {"a": 5.492, "c": 7.841}, "sites": [["Mg", "1a", 0, 0, 0], ["Mg", "6k", 0.3339, 0, 0.3305], ["Zr", "2c", "1/3", "2/3", 0]], "relaxed_in": "r²SCAN", "starting_structure": "a calculated one from the Alexandria database"}, "ground_state": {"method": "r²SCAN", "program": "our DFT code", "energy_above_hull_meV_per_atom": 73, "magnetic_order": "ferromagnetic"}, "run_times": {"this_property": ["Our DFT code, r²SCAN single point with Bader charges (9 atoms, 648 k-points, spin-polarised): 44 s on 16 vCPUs (AMD EPYC)."]}}